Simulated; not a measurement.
{"formula": "Sr3MgGeN4", "space_group": "Pnna", "property": "Bader charges", "method": {"name": "r²SCAN, with Bader's analysis of the density", "program": "our DFT code", "known_error": "In our tests on over 100 crystals, our DFT code's and VASP's mean charges of an element differed by 0.01 e in the median, and by about 0.3 e at most, in perchlorates, where our DFT code's match a calculation with all the electrons."}, "notes": ["A Bader charge is not an oxidation state: in a salt it's usually smaller, and in an alloy it also counts how the atoms share the space.", "Our own script averages the atoms' charges, and gives any maximum of the density on a bond between two like atoms of a non-metal or metalloid to those atoms.", "The remaining notes are on the crystal's structure and ground state.", "The gap in r²SCAN is typically 20 to 30% too narrow, by our tests."], "structure": {"cell": {"a": 5.94, "b": 10.328, "c": 9.613}, "sites": [["Sr", "4c", 0.25, 0, 0.0925], ["Sr", "8e", 0.1127, 0.1532, 0.4094], ["Mg", "4d", 0.6576, 0.25, 0.25], ["Ge", "4c", 0.25, 0, 0.7681], ["N", "8e", 0.0152, 0.0839, 0.6641], ["N", "8e", 0.1175, 0.6364, 0.6284]], "relaxed_in": "r²SCAN", "starting_structure": "a measured one from the Crystallography Open Database"}, "values": {"mean_charges_e": {"Sr": 1.46, "Mg": 1.66, "Ge": 1.75, "N": -1.95}, "mean_basin_volumes_Å3": {"Sr": 18.1, "Mg": 5.4, "Ge": 9.7, "N": 19.5}}, "ground_state": {"method": "r²SCAN", "program": "our DFT code", "energy_above_hull_meV_per_atom": 0, "magnetic_order": "none"}, "run_times": {"this_property": ["Our DFT code, r²SCAN single point with Bader charges (36 atoms, 72 k-points): 21 s on 16 vCPUs (AMD EPYC)."]}}